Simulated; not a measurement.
{"formula": "MgZrPd6", "space_group": "P4/mmm", "property": "optical response and colour of a metal", "method": {"name": "r²SCAN", "program": "dft", "known_error": "In our tests on 21 metals, its reflectance near 633 nm missed the measured one by 4 percentage points in the median, but by 19 to 28 in copper, TiN and AuAl₂, and in an earlier test by 38 in VN."}, "notes": ["The spectrum is that of independent particles, without local fields or spin–orbit coupling. The free electrons' damping isn't calculated, but taken as 0.1 eV. The transitions between bands are smeared by 0.1 eV, and their lifetimes, which would smooth peaks and dips, are left out.", "A reflectance is a flat surface's at normal incidence, and the colour is that of its mirror reflection in daylight. They and ε are means over polarisations. The film is free-standing and has that mean ε, and the sunlight is AM1.5G. The sphere is far smaller than the wavelength, and a value for a range is a mean over photon energy.", "The lowest plasmon is taken as the first energy at which ε₁ rises through zero with an ε₂ under 2, or under 5 if that zero is sharp. The strongest peak of energy loss can lie far higher. Over 8 eV ε₁ often grazes zero, so the plasmon can be many eV wide, and another zero could have counted. Its energy hasn't been tested against measurement."], "values": {"unscreened_plasma_energy_of_free_electrons_eV": 4.57, "least_unscreened_plasma_energy_over_polarisations_eV": 3.99, "polarisation_of_plasmon_and_onset": "across c", "lowest_plasmon_eV": 9.06, "interband_onset_eV": null, "reflectance_percent": {"450 nm": 65, "550 nm": 62, "633 nm": 57, "650 nm": 56}, "permittivity_at_633_nm": {"ε1": 19, "ε2": 33}, "interband_ε2": {"0.5 eV": 37, "0.75 eV": 16, "1 eV": 13, "1.25 eV": 13, "1.5 eV": 15, "2 eV": 35, "3 eV": 14, "5 eV": 7.4}, "colour_CIELAB": {"L*": 83, "a*": -4, "b*": -3, "C*": 4}, "sunlight_absorbed_by_an_opaque_piece_percent": 43, "daylight_through_a_10_nm_film_percent": 11, "width_of_hyperbolic_range_eV": 0.0, "absorption_of_a_small_sphere_in_water_um2_per_um3": {"400 to 700 nm": 10, "700 to 1350 nm": 5.4}, "mean_interband_ε2_from_800_to_2500_nm": 17}, "structure": {"cell": {"a": 3.981, "c": 7.883}, "sites": [["Mg", "1a", 0, 0, 0], ["Zr", "1b", 0, 0, 0.5], ["Pd", "1c", 0.5, 0.5, 0], ["Pd", "1d", 0.5, 0.5, 0.5], ["Pd", "4i", 0, 0.5, 0.2494]], "relaxed_in": "r²SCAN", "starting_structure": "a calculated one from the Alexandria database"}, "ground_state": {"method": "r²SCAN", "program": "dft", "energy_above_hull_meV_per_atom": 0, "magnetic_order": "none"}, "notes_on_the_results": {"notes": ["The free electrons' plasma energy is 4.57 eV (4.8 across c and 4.0 along c). The plasmon is given for light polarised across c, where the crystal conducts best. That polarisation's ε₁ first rises through zero at 1.07 eV, but with an ε₂ of 11 that is too damped to count as a plasmon. The lowest zero that is sharp, or has little loss, is the plasmon at 9.06 eV.", "Up to 8 eV, the mean ε₂ of the transitions between bands has a local peak of 37 at 2.2 eV. For light polarised across c, the ε₂ of the transitions between bands is already over 1 at 0.3 eV, the lowest energy that is looked at, so no onset is given. A clear window, in which it stays under 1 just above the plasmon, is looked for only where the plasmon lies under 5 eV.", "Between 0.5 and 5 eV, a small sphere of it in water absorbs with its most prominent peak at 1.02 eV, where its cross-section for each volume is 7.7 μm² per μm³ and ε is −2.8 + 11i for the polarisation that absorbs most. By 5 eV that cross-section has risen further, to 72. The sphere's plasmon needs ε₁ near −3.5 and a small ε₂.", "From 0.91 eV to 1.07 eV, ε₁ is negative for one polarisation and positive for another. But to count as hyperbolic it has to be larger in size than ε₂ in both, and no such range is 0.05 eV wide. Within that stretch it comes nearest at 1.02 eV, where ε is −2.8 + 11i across c and 4.9 + 23i along c."]}, "run_times": {"this_property": ["r²SCAN single point with independent-particle optics (8 atoms, 486 k-points, 140 bands, k·p interpolation between the k-points): 2.1 min on 4 vCPUs (AMD EPYC)."]}}